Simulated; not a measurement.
{"formula": "RbEuMnO3", "space_group": "Cmcm", "property": "refractive index and optical absorption", "method": {"name": "r²SCAN+U by independent particles, moved to HSE06's gap, without excitons, local fields, phonons or spin–orbit coupling", "program": "dft", "known_error": "We have no test on magnets, and in our tests on 54 other crystals with direct gaps over 1.2 eV, it missed the refractive index measured below the gap by 3% on average."}, "notes": ["Spin–orbit coupling, which is left out, splits a partly filled f shell, and may change the gap and this spectrum markedly.", "HSE06 can hold up moments and open a false gap in a compound that is really a metal, as many with one d electron or a mixed valence are.", "The onsets share the error of HSE06's gap. In our tests on 44 magnetic insulators of 3d metals, HSE06 missed the measured gap, mostly an edge of absorption, by 0.7 eV on average, and was usually too wide.", "The remaining notes are on the crystal's structure and ground state.", "r²SCAN puts Eu's filled 4f levels too high, which narrows the gap of a compound of divalent Eu or closes it, and its volume can be 5% too small. It also binds trivalent Eu too weakly, by about 0.6 eV for each Eu atom beyond its usual error, in our test against measurement.", "Beside the open 4f shell of trivalent Ce, Eu or Yb, the gap in r²SCAN+U usually opens at the 4f levels, and was 4 to 8 times too narrow in our tests on five oxides.", "r²SCAN+U can choose the wrong magnetic order, or give one to a crystal that really has none."], "caution": "Some of these results are doubtful; see the notes after them.", "values": {"refractive_index_at_long_wavelengths": 2.07, "electronic_permittivity": 4.35, "refractive_index_at_589_nm": 0.63, "refractive_index_at_589_nm_by_polarisation": {"along a": 0.23, "along b": 1.59, "along c": 0.13}, "birefringence_at_long_wavelengths": 0.598, "birefringence_at_589_nm": 1.676, "abbe_number": null, "onset_of_direct_absorption_at_1_per_μm_eV": 1.74, "onset_above_band_gap_eV": 0.0, "onset_of_direct_absorption_at_10_per_μm_eV": 1.77, "direct_absorption_at_589_nm_per_μm": null, "efficiency_of_an_ideal_solar_cell_0.5_μm_thick_by_direct_absorption_percent": 25.7}, "structure": {"cell": {"a": 3.639, "b": 12.653, "c": 9.644}, "sites": [["Rb", "4c", 0, 0.2759, 0.25], ["Eu", "4a", 0, 0, 0], ["Mn", "4c", 0, 0.5488, 0.25], ["O", "4c", 0, 0.9665, 0.25], ["O", "8f", 0, 0.3931, 0.5634]], "relaxed_in": "r²SCAN+U (U = 1.7 eV on Mn)", "starting_structure": "a calculated one from the Open Quantum Materials Database"}, "ground_state": {"method": "r²SCAN+U", "program": "dft", "energy_above_hull_meV_per_atom": 95, "magnetic_order": "antiferromagnetic", "kind_of_order_is_decided_in_this_method": false}, "notes_on_the_results": {"notes": ["Every transition is moved up by 1.47 eV, which makes the least direct gap 1.74 eV, as in HSE06. That is also its band gap.", "The transition across r²SCAN+U's least direct gap is weak: its Kane energy 2|p|²/m is 0.04 eV, as a mean over polarisations (0.00 along a, 0.00 along b and 0.13 along c). No transition at that point up to 3.0 eV higher has a mean Kane energy of 1 eV. But absorption is strong just above that gap, so the transition across the least direct gap doesn't describe the edge.", "Some polarisation reaches 1 per μm at 1.74 eV, and at 1.86 eV all of them do, a spread of 0.11 eV. By axis, it is first reached at 1.80 eV along a, 1.83 eV along b and 1.74 eV along c.", "Up to 9 eV, the mean ε₂, smoothed by 0.1 eV, has peaks of 9.2 at 1.9 eV and 0.60 at 3.5 eV.", "Light of 589 nm lies above the direct gap, so the index there is the real part of a complex one, which we haven't tested and which can change fast with the wavelength. The mean index doesn't rise from 656 nm to 486, where it is 2.82 and 1.53, so it has no Abbe number.", "The mean indices, the absorption, its onsets and the efficiency are from n and k averaged over the three principal polarisations, whose permittivities are the eigenvalues of the complex tensor. The electronic permittivity is the mean of those eigenvalues in the static limit, and so needn't be the mean index squared. At 589 nm the three polarisations have indices of 0.03, 0.13 and 1.71, and coefficients 4πk/λ of 13, 41 and 0.23 per μm. The calculated state has less symmetry than the space group, so the principal polarisations aren't those that the space group singles out, and this spectrum is that of one domain. The onsets that are given for single polarisations are for linear ones, which needn't be these. Where the polarisations differ much, a real film or powder can be far from their mean, depending on its grains' size and orientation. For the first polarisation, ε₁ is negative, and a flat face would reflect 90% of the light, so the coefficient says how fast light dies away inside the crystal, and not how much of a beam is absorbed. For the second polarisation, ε₁ is negative, and a flat face would reflect 89% of the light, so the coefficient says how fast light dies away inside the crystal, and not how much of a beam is absorbed. No mean absorption is given at that wavelength, since at least one polarisation both absorbs and has a negative ε₁, with a reflectance of over 90%, so its coefficient is no fair measure of its absorption. Strong transitions at lower photon energies push at least one polarisation's ε₁ near or below zero there. Local fields and those transitions' lifetimes would move and weaken that resonance, so the values at this wavelength are only rough.", "Sunlight (AM1.5G) offers 21.3 mA/cm² above the band gap of 1.74 eV, of which a film 500 nm thick on a mirror, with no reflection at its front, absorbs 19.3. With only the radiative loss of a perfect absorber with that gap, a film's efficiency would be 25.7%. That is as uncertain as the absorption near the edge.", "At photon energies where a polarisation has a negative ε₁ and an ε₂ under 0.05, it reflects light and hardly absorbs it, so its k counts as zero in the absorption, the onsets and the efficiency.", "The shift exceeds the gap that it corrects, so the strength of the absorption near the edge is uncertain. Where that absorption is strong, the index is uncertain too, even at long wavelengths. In a magnet one shift for all transitions is crude, and those within an ion's own shell, which colour many such crystals, are missing. Its magnetic order, with its orbitals, has less symmetry than the given structure, and so adds to any difference between polarisations. Domains, or warmth, would average that part out. r²SCAN+U misplaces the f levels of Eu, so the transitions from or to them are unreliable.", "The order of its spins splits polarisations that the given structure makes alike, so the spread of the onsets is unsure, and the birefringence may owe something to that order.", "The remaining notes are on the crystal's structure and ground state.", "Its Eu has a moment of about 6 μB, which marks it as trivalent, or nearly so. The real trivalent ion has no moment in its ground state, since its orbital moment, which is left out here, cancels its spin. r²SCAN+U also puts its one empty majority-spin 4f level at or just above the Fermi level, which closes any real gap or makes it far too narrow.", "In its magnetic order, a distortion strains the crystal by up to 0.3% and shifts atoms by up to 0.02 Å, which is averaged out in the structure that is given."]}, "run_times": {"this_property": ["HSE06 single point with band energies (24 atoms, 20 k-points, bands at 6 k-points, spin-polarised): 2.5 min on 16 vCPUs (Intel Xeon).", "r²SCAN+U single point with independent-particle optics (24 atoms, 90 k-points, 274 bands, k·p interpolation between the k-points, spin-polarised): 4.1 min on 16 vCPUs (Intel Xeon).", "r²SCAN+U single point with independent-particle optics (24 atoms, 90 k-points, 1 k-point for the optics, 97 empty bands, spin-polarised): 3.5 min on 16 vCPUs (Intel Xeon).", "Together these used 2.7 vCPU-hours."]}}